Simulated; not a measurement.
{"formula": "LaPtZn2Al", "space_group": "Imm2", "property": "plasma frequency and Fermi velocity", "method": {"name": "r²SCAN", "program": "The DFT code and BoltzTraP2 26.3.1", "known_error": "In our tests on 28 metals, its plasma frequencies missed the measured ones by 13% in the median and were mostly too high, most of all in the magnets Fe and FeSn, at 1.7 and 2.6 times the measured."}, "notes": ["BoltzTraP2 interpolated the bands from 941 irreducible k-points. The sums over the Fermi surface are at 300 K, without spin–orbit coupling. The plasma frequency is Drude's, unscreened. All electrons are taken to have one mean free path λ, which isn't calculated. Correlations that make electrons heavier are left out."], "values": {"plasma_frequency_eV": 5.33, "rms_fermi_velocity_1e5_m_per_s": 6.08, "resistivity_times_mean_free_path_1e-16_ohm_m2": 11.0, "lowest_plasma_frequency_eV": 4.32, "highest_plasma_frequency_eV": 6.33, "resistivity_times_mean_free_path_along_best_axis_1e-16_ohm_m2": 8.01, "resistivity_times_mean_free_path_along_worst_axis_1e-16_ohm_m2": 17.7}, "structure": {"cell": {"a": 4.104, "b": 4.312, "c": 11.087}, "sites": [["La", "2a", 0, 0, 0], ["Pt", "2a", 0, 0, 0.3819], ["Zn", "2a", 0, 0, 0.6129], ["Zn", "2b", 0, 0.5, 0.2494], ["Al", "2b", 0, 0.5, 0.7516]], "relaxed_in": "r²SCAN", "starting_structure": "a calculated one from the Alexandria database"}, "ground_state": {"method": "r²SCAN", "program": "dft", "energy_above_hull_meV_per_atom": 58, "magnetic_order": "none"}, "notes_on_the_results": {"notes": ["The plasma frequency is 6.33 eV along a, 5.15 along b and 4.32 along c, with a root mean square of 5.33. On their own k-mesh, these sums have 0.58 states per eV and atom at the Fermi level.", "The resistivity times λ is 8.01 × 10⁻¹⁶ Ω m² along a, 10.9 along b and 17.7 along c, with a harmonic mean of 11.0."]}, "run_times": {"this_property": ["r²SCAN single point with band energies, 4 runs (5 atoms, 480 k-points): from 17 s (bands at 152 k-points) to 28 s (bands at 320 k-points) on 4 vCPUs (AMD EPYC), summing to 98 s.", "r²SCAN single point with band energies (5 atoms, 480 k-points, bands at 941 k-points): 10 s on 16 vCPUs (AMD EPYC).", "BoltzTraP2, band interpolation and Boltzmann transport, 3 runs (5 atoms, 5 bands): from 9 s (152 irreducible k-points) to 10 s (941 irreducible k-points) on 4 vCPUs (AMD EPYC), summing to 28 s.", "Together these used 11 vCPU-minutes."]}}